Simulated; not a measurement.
{"formula": "CsZnBP2O8", "space_group": "P-1", "property": "electric field gradients and quadrupole couplings", "method": {"name": "r²SCAN", "program": "dft", "known_error": "In our tests on 74 crystals, 83 quadrupole couplings of various elements lay typically 10% from the measured ones, and within 25% four times in five, though small ones can be far off."}, "notes": ["The gradients are for atoms at rest. Vzz is the tensor's principal value of largest size. A coupling is the size of eQVzz/h, for the isotope's tabulated quadrupole moment Q (Stone, IAEA, INDC(NDS)-0833, 2021). A site's number counts its element's sites in the structure's order.", "The remaining notes are on the crystal's structure and ground state.", "The gap in r²SCAN is typically 20 to 30% too narrow, by our tests."], "caution": "Some of these results are doubtful; see the notes after them.", "structure": {"cell": {"a": 7.53, "b": 7.903, "c": 8.032, "alpha": 117.93, "beta": 102.84, "gamma": 104.64}, "sites": [["Cs", "2i", 0.2377, 0.3494, 0.0939], ["Zn", "2i", 0.2965, 0.7077, 0.7572], ["B", "2i", 0.2028, 0.9342, 0.4336], ["P", "2i", 0.0567, 0.2279, 0.4346], ["P", "2i", 0.4601, 0.901, 0.2277], ["O", "2i", 0.0475, 0.7602, 0.4147], ["O", "2i", 0.0851, 0.8029, 0.7555], ["O", "2i", 0.1019, 0.0297, 0.3499], ["O", "2i", 0.2476, 0.426, 0.5492], ["O", "2i", 0.2979, 0.8302, 0.3011], ["O", "2i", 0.3428, 0.0917, 0.6469], ["O", "2i", 0.399, 0.7203, 0.0086], ["O", "2i", 0.4867, 0.1108, 0.2576]], "relaxed_in": "r²SCAN", "starting_structure": "a measured one from the Crystallography Open Database"}, "values": {"sites": {"Cs": {"Vzz_1e21_V_per_m2": 4.19, "asymmetry": 0.59, "isotope": "133Cs", "quadrupole_coupling_size_MHz": 0.348, "highest_NQR_line_MHz": 0.072}, "Zn": {"Vzz_1e21_V_per_m2": -1.76, "asymmetry": 0.27, "isotope": "67Zn", "quadrupole_coupling_size_MHz": 5.19, "highest_NQR_line_MHz": 1.54}, "B": {"Vzz_1e21_V_per_m2": 0.135, "asymmetry": 0.55, "Vzz_axis": "at 47° to its shortest bond (to O)", "isotope": "11B", "quadrupole_coupling_size_MHz": 0.133, "highest_NQR_line_MHz": 0.07}, "P1": {"Vzz_1e21_V_per_m2": 3.29, "asymmetry": 0.73}, "P2": {"Vzz_1e21_V_per_m2": -2.95, "asymmetry": 0.91}, "O1": {"Vzz_1e21_V_per_m2": 11.6, "asymmetry": 0.46, "isotope": "17O", "quadrupole_coupling_size_MHz": 7.17, "highest_NQR_line_MHz": 2.07}, "O2": {"Vzz_1e21_V_per_m2": 9.04, "asymmetry": 0.49, "isotope": "17O", "quadrupole_coupling_size_MHz": 5.6, "highest_NQR_line_MHz": 1.61}, "O3": {"Vzz_1e21_V_per_m2": 12.5, "asymmetry": 0.33, "isotope": "17O", "quadrupole_coupling_size_MHz": 7.72, "highest_NQR_line_MHz": 2.27}, "O4": {"Vzz_1e21_V_per_m2": 9.26, "asymmetry": 0.43, "isotope": "17O", "quadrupole_coupling_size_MHz": 5.73, "highest_NQR_line_MHz": 1.66}, "O5": {"Vzz_1e21_V_per_m2": 12.3, "asymmetry": 0.34, "isotope": "17O", "quadrupole_coupling_size_MHz": 7.63, "highest_NQR_line_MHz": 2.24}, "O6": {"Vzz_1e21_V_per_m2": 12.0, "asymmetry": 0.42, "isotope": "17O", "quadrupole_coupling_size_MHz": 7.41, "highest_NQR_line_MHz": 2.15}, "O7": {"Vzz_1e21_V_per_m2": 9.13, "asymmetry": 0.37, "isotope": "17O", "quadrupole_coupling_size_MHz": 5.65, "highest_NQR_line_MHz": 1.65}, "O8": {"Vzz_1e21_V_per_m2": 9.06, "asymmetry": 0.31, "isotope": "17O", "quadrupole_coupling_size_MHz": 5.61, "highest_NQR_line_MHz": 1.65}}}, "ground_state": {"method": "r²SCAN", "program": "dft", "energy_above_hull_meV_per_atom": 0, "magnetic_order": "none"}, "notes_on_the_results": {"notes": ["By Löwdin's projections, B's p orbital along the axis of Vzz holds 0.57 electrons, and the two across it 0.58 each on average. These counts move charge from anions to cations, so they compare only between sites with like neighbours, and to about 0.03 electron. In our tests an imbalance of under 0.2 electron followed the gradient poorly.", "Where the asymmetry is near 1, Vzz's sign and axis say little."]}, "run_times": {"this_property": ["r²SCAN single point with electric field gradients (26 atoms, 5×5×5 k-mesh): 16 s on 16 vCPUs (AMD EPYC).", "r²SCAN single point (26 atoms, 5×5×5 k-mesh): 23 s on 16 vCPUs (AMD EPYC).", "Together these used 10 vCPU-minutes."]}}